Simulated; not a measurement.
{"formula": "Rb4FeSe4", "space_group": "P4_2/nmc", "property": "orbital make-up of the electronic states", "method": {"name": "r²SCAN+rVV10, with Löwdin's projections of the states", "program": "our DFT code", "known_error": "In our tests on 61 crystals, our DFT code and VASP agreed within 0.05 eV on a centre and 1 point on a share nine times in ten, but another choice of orbitals often changes a share by 10 to 60% of itself, and typically moves a centre by 0.1 eV, or by 0.3 for an early metal's d and 0.7 for a metal's p."}, "notes": ["Our DFT code projects the states on free atoms' orbitals, made orthogonal by Löwdin's method, and our own script averages over energy, so counts and shares are approximate.", "A shell's centre is the mean energy of the middle 80% of its filled states, over all its element's atoms, and its marks are the means around their 10% and 90% points. Its count includes its share of the bonds, so a formally empty shell has one too.", "Energies are from the Fermi level, and states are counted down to −12 eV, or −17 for Rb 4p and Se 4p. A shell may have gaps between its marks, so its centre is a mean and needn't be a level. Weight in a distant band can pull a mark far out, and the centre too.", "Densities of states are of both spins, and are converged to about 5%, except beside narrow peaks and in dips. Those at the Fermi level are averaged over about 0.1 eV, so beside a steep edge they take in its tail.", "The empty d shell of Rb isn't projected on, though those of Ca, Sr and Ba are. So the other atoms' figures take in part of that weight, and can read up to about a fifth higher than they would beside one of those three.", "The rest of the states lies in shells that aren't named, such as most elements' outer s, or in no orbital, as between the atoms. Most metals' empty p shells aren't projected on, so their neighbours' counts and shares take in part of that weight.", "These states are calculated without spin–orbit coupling, which would split Rb 4p and Se 4p.", "The remaining notes are on the crystal's structure and ground state.", "r²SCAN+rVV10 can give a metal moments that are too large, or that the real one lacks, and can choose the wrong order."], "caution": "The crystal's structure or ground state is in some doubt; see the notes after the results.", "values": {"filled_shells": {"Rb 4p": {"electrons_per_atom": 6.0, "centre_eV": -10.82, "lower_mark_eV": -11.1, "upper_mark_eV": -10.6}, "Fe 3d": {"electrons_per_atom": 6.3, "centre_eV": -3.68, "lower_mark_eV": -4.5, "upper_mark_eV": -1.4}, "Se 4p": {"electrons_per_atom": 5.0, "centre_eV": -1.5, "lower_mark_eV": -3.2, "upper_mark_eV": -0.4}}, "states_at_the_fermi_level_per_eV_per_atom": 0.26, "mean_states_per_eV_per_atom_in_ranges_from_the_fermi_level": {"−1.5 to 0 eV": 0.74, "−0.3 to 0 eV": 0.43, "0 to 0.3 eV": 0.36, "0 to 1.5 eV": 0.32}, "shares_at_the_fermi_level_percent": {"Se 4p": 82, "Fe 3d": 13, "the rest": 5}, "states_at_the_fermi_level_per_eV_per_atom_of_its_element": {"Fe 3d": 0.3, "Se 4p": 0.48}}, "structure": {"origin_choice": 2, "cell": {"a": 9.517, "c": 6.963}, "sites": [["Rb", "8g", 0.25, 0.0235, 0.591], ["Fe", "2a", 0.75, 0.25, 0.75], ["Se", "8g", 0.25, 0.5377, 0.0816]], "relaxed_in": "r²SCAN+rVV10", "starting_structure": "a calculated one from the Alexandria database"}, "ground_state": {"method": "r²SCAN+rVV10", "program": "our DFT code", "energy_above_hull_meV_per_atom": 70, "magnetic_order": "ferromagnetic"}, "notes_on_the_results": {"notes": ["Within 1.5 eV of the Fermi level the density of states, per eV and atom and averaged over about 0.1 eV, is highest (1.60) at −0.60 eV. It stays above half of that from −0.93 to −0.28 eV. Unaveraged, it is under 0.002, as in a gap or a very light band, from about +0.34 to +1.19 eV.", "The remaining notes are on the crystal's structure and ground state.", "The Fe ions lie on a symmetry axis and, by a rough count from the net moment, may have their d level partly filled. Uniform strains that split it led to no clearly lower state, but no run started from a Jahn–Teller distortion that alternates from ion to ion. So r²SCAN+rVV10 could have missed a gap that needs such a distortion, or an order of the orbitals or charges."]}, "run_times": {"this_property": ["Our DFT code, r²SCAN+rVV10 single point with density of states (18 atoms, 80 k-points, 490-point k-mesh for the density of states, spin-polarised): 2.7 min on 16 vCPUs (Intel Xeon)."]}}